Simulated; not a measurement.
{"material": "amorphous Fe₅₆Co₂₇B₁₇", "nominal_atomic_percent": {"B": 17.0, "Co": 27.0, "Fe": 56.0}, "how_its_cells_were_made": "The learned potential PET-OMat-S 1.0 cooled 4 melts of about 100 atoms (starting temperature 2700 to 3000 K) at 74 to 81 K/ps, with its pressure corrected to DFT's, to 45% of their starting temperature, and then to 300 K in a few ps. VASP, in r²SCAN at one k-point, with collinear spin from a ferromagnetic start, then relaxed each glass's atoms and volume at 0 K. So fast a quench leaves more disorder than a real glass has, and the composition may really crystallise or unmix.", "cell": "Number 1 of 4. One cell's values scatter about the glass's.", "atoms_in_the_cell": {"B": 17, "Co": 27, "Fe": 56}, "structure": {"method": "A learned potential's quench, relaxed in r²SCAN by VASP.", "cubic_cell_side_angstrom": 10.21, "positions_angstrom": {"B": [[9.4, 8.83, 8.67], [0.31, 0.72, 3.82], [5.99, 6.87, 8.27], [7.67, 2.59, 2.16], [5.67, 3.19, 8.63], [7.19, 10.2, 7.23], [1.94, 6.74, 7.08], [1.1, 3.66, 6.39], [6.31, 0.65, 0.21], [8.16, 5.07, 7.75], [2.99, 0.63, 2.15], [9.21, 4.62, 4.21], [8.33, 6.2, 1.35], [4.19, 8.99, 7.33], [6.98, 5.12, 0.93], [0.01, 1.66, 9.38], [3.89, 1.24, 5.64]], "Co": [[2.71, 8.11, 8.51], [7.89, 2.91, 4.2], [2.02, 1.52, 6.55], [8.93, 0.59, 8.23], [8.61, 0.61, 4.28], [6.54, 4.99, 9.08], [5.27, 0.47, 6.99], [4.4, 6.51, 3.19], [4.39, 1.01, 3.6], [4.2, 2.68, 7.19], [0.02, 2.37, 7.43], [4.76, 7.86, 1.25], [0.21, 7.87, 7.03], [7.47, 9.31, 9.19], [6.67, 3.56, 6.87], [2.67, 6.86, 0.93], [0.74, 8.08, 1.75], [1.74, 6.36, 3.02], [4.22, 7.03, 6.93], [6.75, 6.65, 2.48], [2.61, 4.91, 6.65], [8.49, 9.09, 6.23], [5.8, 7.24, 4.87], [6.64, 5.89, 6.64], [6.57, 1.05, 2.48], [5.48, 8.91, 3.21], [9.05, 9.7, 2.34]], "Fe": [[1.95, 2.32, 2.77], [2.92, 6.86, 5.0], [9.39, 6.54, 3.2], [8.28, 1.41, 0.42], [3.18, 0.37, 8.1], [5.13, 9.17, 9.26], [2.99, 8.66, 2.93], [7.8, 8.38, 3.93], [0.64, 7.52, 9.39], [1.15, 0.01, 2.19], [0.94, 10.05, 8.28], [4.66, 4.91, 7.72], [2.25, 0.44, 4.42], [6.96, 9.18, 1.36], [0.17, 5.22, 7.83], [2.06, 3.06, 8.51], [8.46, 3.14, 8.71], [0.63, 4.31, 2.92], [4.66, 0.02, 1.29], [4.27, 9.22, 5.25], [6.43, 3.03, 0.47], [7.16, 5.22, 4.42], [2.18, 8.88, 6.27], [9.67, 1.97, 2.29], [2.3, 5.61, 9.01], [2.29, 4.23, 1.04], [6.28, 8.39, 6.89], [8.91, 7.92, 0.56], [4.4, 6.62, 9.49], [8.54, 4.38, 2.18], [6.67, 1.44, 8.59], [0.1, 0.31, 5.93], [0.16, 3.47, 0.2], [6.49, 0.07, 4.94], [0.76, 5.49, 5.19], [10.1, 10.0, 0.19], [5.59, 2.52, 5.03], [3.35, 4.47, 3.18], [6.68, 7.09, 0.04], [4.16, 2.54, 1.69], [0.29, 8.58, 4.31], [2.0, 1.55, 0.31], [4.51, 1.51, 9.54], [5.93, 3.86, 2.83], [0.36, 5.84, 0.97], [4.91, 5.26, 1.2], [8.78, 5.34, 9.79], [8.04, 1.68, 6.31], [8.19, 7.15, 8.21], [2.78, 3.08, 5.01], [0.22, 2.63, 4.76], [4.06, 3.84, 9.74], [2.56, 9.29, 0.33], [9.01, 4.05, 6.18], [4.7, 4.88, 5.22], [8.78, 6.64, 5.72]]}}, "density": {"method": "The volume that VASP's r²SCAN gave after the learned potential's quench.", "known_error": "Against 31 measured amorphous metals it was 3% high on average, and its root-mean-square error in a change was 9%.", "g_per_cm3": 7.65}}